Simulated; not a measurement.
{"formula": "Ti2PtSi2", "space_group": "C2/m", "property": "Bader charges", "method": {"name": "r²SCAN, with Bader's analysis of the density", "program": "our DFT code", "known_error": "In our tests on over 100 crystals, our DFT code's and VASP's mean charges of an element differed by 0.01 e in the median, and by about 0.3 e at most, in perchlorates, where our DFT code's match a calculation with all the electrons."}, "notes": ["Sites are numbered by element in the order of the structure's list, and are given only where an element's atoms differ by 0.05 e or more.", "A Bader charge is not an oxidation state: in a salt it's usually smaller, and in an alloy it also counts how the atoms share the space.", "Our own script averages the atoms' charges, and gives any maximum of the density on a bond between two like atoms of a non-metal or metalloid to those atoms.", "Electrons between the atoms, as in an electride, count as an atom's unless the density has a maximum there.", "The values leave out spin–orbit coupling."], "structure": {"cell": {"a": 9.886, "b": 3.81, "c": 9.062, "beta": 117.8}, "sites": [["Ti", "4i", 0.0176, 0, 0.1865], ["Ti", "4i", 0.1878, 0, 0.5989], ["Pt", "4i", 0.2887, 0, 0.1474], ["Si", "4i", 0.3697, 0, 0.9293], ["Si", "4i", 0.4641, 0, 0.6103]], "relaxed_in": "r²SCAN", "starting_structure": "a guess, made by putting other elements into a known structure and scaling its cell"}, "values": {"mean_charges_e": {"Ti": 1.37, "Pt": -2.0, "Si": -0.37}, "charges_of_unlike_sites_e": {"Si1": 0.23, "Si2": -0.96}, "mean_basin_volumes_Å3": {"Ti": 10.8, "Pt": 22.2, "Si": 15.8}}, "ground_state": {"method": "r²SCAN", "program": "our DFT code", "energy_above_hull_meV_per_atom": 86, "magnetic_order": "none"}, "notes_on_the_results": {"notes": ["The remaining notes are on the crystal's structure and ground state.", "Another structure of this formula, one from Alexandria in space group P4/mbm, lies 65 meV per atom below the crystal."]}, "run_times": {"this_property": ["Our DFT code, r²SCAN single point with Bader charges (10 atoms, 675 k-points): 9 s on 16 vCPUs (AMD EPYC)."]}}